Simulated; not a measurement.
{"formula": "CaLa4S5", "space_group": "I4/m", "property": "optical response and colour of a metal", "method": {"name": "r²SCAN+rVV10", "program": "dft", "known_error": "In our tests on 21 metals, its reflectance near 633 nm missed the measured one by 4 percentage points in the median, but by 19 to 28 in copper, TiN and AuAl₂, and in an earlier test by 38 in VN."}, "notes": ["The spectrum is that of independent particles, without local fields or spin–orbit coupling. The free electrons' damping isn't calculated, but taken as 0.1 eV. The transitions between bands are smeared by 0.1 eV, and their lifetimes, which would smooth peaks and dips, are left out.", "A reflectance is a flat surface's at normal incidence, and the colour is that of its mirror reflection in daylight. They and ε are means over polarisations. The film is free-standing and has that mean ε, and the sunlight is AM1.5G. The sphere is far smaller than the wavelength, and a value for a range is a mean over photon energy. The dip is the lowest clear local minimum from 390 to 750 nm, and its place is only rough.", "r²SCAN+rVV10 misplaces the f levels of La, so the transitions from or to them are unreliable.", "The lowest plasmon is taken as the first energy at which ε₁ rises through zero with an ε₂ under 2, or under 5 if that zero is sharp. The strongest peak of energy loss can lie far higher."], "structure": {"cell": {"a": 9.219, "c": 5.833}, "sites": [["Ca", "2a", 0, 0, 0], ["La", "8h", 0.1988, 0.4013, 0], ["S", "2b", 0, 0, 0.5], ["S", "8h", 0.0978, 0.7085, 0]], "relaxed_in": "r²SCAN+rVV10", "starting_structure": "a calculated one from the Alexandria database"}, "values": {"unscreened_plasma_energy_of_free_electrons_eV": 4.4, "least_unscreened_plasma_energy_over_polarisations_eV": 4.1, "polarisation_of_plasmon_and_onset": "along c", "lowest_plasmon_eV": 2.14, "interband_onset_eV": null, "width_of_clear_window_above_plasmon_eV": 0.0, "reflectance_percent": {"450 nm": 15, "550 nm": 13, "633 nm": 48, "650 nm": 55}, "permittivity_at_633_nm": {"ε1": -1.7, "ε2": 1.7}, "dip_in_reflectance": {"wavelength_nm": 540, "reflectance_percent": 12}, "interband_ε2": {"0.5 eV": 36, "0.75 eV": 8.8, "1 eV": 4.0, "1.25 eV": 2.4, "1.5 eV": 1.6, "2 eV": 1.4, "3 eV": 1.8, "5 eV": 3.5}, "plasmonic_quality_−ε1/ε2_at_633_nm": 0.98, "colour_CIELAB": {"L*": 52, "a*": 29, "b*": 12, "C*": 31}, "sunlight_absorbed_by_an_opaque_piece_percent": 42, "daylight_through_a_10_nm_film_percent": 80, "width_of_hyperbolic_range_eV": 0.0, "absorption_of_a_small_sphere_in_water_um2_per_um3": {"400 to 700 nm": 35, "700 to 1350 nm": 21}, "mean_interband_ε2_from_800_to_2500_nm": 7.4}, "ground_state": {"method": "r²SCAN+rVV10", "program": "dft", "energy_above_hull_meV_per_atom": 30, "magnetic_order": "none"}, "notes_on_the_results": {"notes": ["The free electrons' plasma energy is 4.40 eV (4.1 across c and 4.9 along c). The plasmon is given for light polarised along c, where the crystal conducts best. With the transitions between bands, the lowest plasmon lies at 2.14 eV, where that polarisation's ε₁ rises through zero and ε₂, with the free electrons' part, is 1.6. By axis, the lowest plasmons are: 2.17 eV across c and 2.14 eV along c.", "Up to 8 eV, the mean ε₂ of the transitions between bands has local peaks of 2.9 at 2.6 eV and 8.2 at 5.7 eV. For light polarised along c, the ε₂ of the transitions between bands is already over 1 at 0.3 eV, the lowest energy that is looked at, so no onset is given. But it falls under 1 higher up. Counting only energies below 5 eV, it stays there longest from 3.32 eV, and that stretch ends at 3.88 eV. It is over 1 at the plasmon, so no clear window, in which it would stay under 1, opens there.", "Between 0.5 and 5 eV, a small sphere of it in water absorbs with its most prominent peak at 1.78 eV, where its cross-section for each volume is 108 μm² per μm³ and ε is −3.4 + 1.4i. The sphere's plasmon needs ε₁ near −3.5 and a small ε₂."]}, "run_times": {"this_property": ["r²SCAN+rVV10 single point with independent-particle optics (10 atoms, 256 k-points, 128-point k-mesh for the optics, 167 bands, k·p interpolation between the k-points): 2.1 min on 4 vCPUs (AMD EPYC)."]}}